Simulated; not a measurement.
{"formula": "BaAgAs2", "space_group": "Cmcm", "property": "optical response and colour of a metal", "method": {"name": "r²SCAN+rVV10", "program": "dft", "known_error": "In our tests on 21 metals, its reflectance near 633 nm missed the measured one by 4 percentage points in the median, but by 19 to 28 in copper, TiN and AuAl₂, and in an earlier test by 38 in VN."}, "notes": ["The spectrum is that of independent particles, without local fields or spin–orbit coupling. The free electrons' damping isn't calculated, but taken as 0.1 eV. The transitions between bands are smeared by 0.1 eV, and their lifetimes, which would smooth peaks and dips, are left out.", "A reflectance is a flat surface's at normal incidence, and the colour is that of its mirror reflection in daylight. They and ε are means over polarisations. The film is free-standing and has that mean ε, and the sunlight is AM1.5G. The sphere is far smaller than the wavelength, and a value for a range is a mean over photon energy. The dip is the lowest clear local minimum from 390 to 750 nm, and its place is only rough.", "r²SCAN+rVV10 puts the filled d bands of Ag too high, so any transitions from them begin too low, in a true metal by some tenths of an eV.", "The lowest plasmon is taken as the first energy at which ε₁ rises through zero with an ε₂ under 2, or under 5 if that zero is sharp. The strongest peak of energy loss can lie far higher. Over 8 eV ε₁ often grazes zero, so the plasmon can be many eV wide, and another zero could have counted. Its energy hasn't been tested against measurement."], "values": {"unscreened_plasma_energy_of_free_electrons_eV": 4.98, "least_unscreened_plasma_energy_over_polarisations_eV": 1.18, "polarisation_of_plasmon_and_onset": "along c", "lowest_plasmon_eV": 11.44, "interband_onset_eV": null, "reflectance_percent": {"450 nm": 34, "550 nm": 34, "633 nm": 42, "650 nm": 45}, "permittivity_at_633_nm": {"ε1": 2.6, "ε2": 5.0}, "dip_in_reflectance": {"wavelength_nm": 420, "reflectance_percent": 32}, "interband_ε2": {"0.5 eV": 26, "0.75 eV": 13, "1 eV": 5.8, "1.25 eV": 4.8, "1.5 eV": 4.5, "2 eV": 5.0, "3 eV": 8.0, "5 eV": 7.5}, "colour_CIELAB": {"L*": 66, "a*": 5, "b*": 3, "C*": 6}, "sunlight_absorbed_by_an_opaque_piece_percent": 47, "daylight_through_a_10_nm_film_percent": 53, "width_of_hyperbolic_range_eV": 1.23, "absorption_of_a_small_sphere_in_water_um2_per_um3": {"400 to 700 nm": 22, "700 to 1350 nm": 7.5}, "mean_interband_ε2_from_800_to_2500_nm": 8.9}, "structure": {"cell": {"a": 4.78, "b": 17.68, "c": 4.725}, "sites": [["Ba", "4c", 0, 0.1056, 0.25], ["Ag", "4c", 0, 0.3199, 0.25], ["As", "4c", 0, 0.4694, 0.25], ["As", "4c", 0, 0.75, 0.25]], "relaxed_in": "r²SCAN+rVV10", "starting_structure": "a calculated one from the Open Quantum Materials Database"}, "ground_state": {"method": "r²SCAN+rVV10", "program": "dft", "energy_above_hull_meV_per_atom": 38, "magnetic_order": "none"}, "notes_on_the_results": {"notes": ["The free electrons' plasma energy is 4.98 eV (5.1 along a, 1.2 along b and 6.9 along c). The plasmon is given for light polarised along c, where the crystal conducts best. That polarisation's ε₁ first rises through zero at 2.82 eV, but with an ε₂ of 7.3 that is too damped to count as a plasmon. The lowest zero that is sharp, or has little loss, is the plasmon at 11.44 eV.", "Up to 8 eV, the mean ε₂ of the transitions between bands has a local peak of 9.5 at 3.4 eV. For light polarised along c, the ε₂ of the transitions between bands is already over 1 at 0.3 eV, the lowest energy that is looked at, so no onset is given. A clear window, in which it stays under 1 just above the plasmon, is looked for only where the plasmon lies under 5 eV.", "At 633 nm, by axis, ε is −1.7 + 3.4i along a, 13 + 5.4i along b and −3.7 + 6.2i along c. Depending on the polarisation, it reflects 40% along a, 35% along b and 51% along c, a contrast of 17 points by the unrounded values.", "Between 0.5 and 5 eV, a small sphere of it in water absorbs with its most prominent peak at 1.91 eV, where its cross-section for each volume is 29 μm² per μm³ and ε is −2.2 + 3.5i for the polarisation that absorbs most. By 5 eV that cross-section has risen further, to 64. The sphere's plasmon needs ε₁ near −3.5 and a small ε₂.", "From 0.64 eV to 1.87 eV the crystal is hyperbolic: ε₁ is negative for one polarisation and positive for another, and in both larger in size than ε₂. The loss matters least at 1.20 eV, where ε is −16 + 6.8i along a, 11 + 3.2i along b and −29 + 8.5i along c. Its lower end is set by the positive ε₁, and just beyond it ε is 6.8 + 7.0i along b. Its upper end is set by the negative ε₁, and just beyond it ε is −5.6 + 5.6i along c."]}, "run_times": {"this_property": ["r²SCAN+rVV10 single point with independent-particle optics (8 atoms, 320 k-points, 160-point k-mesh for the optics, 127 bands, k·p interpolation between the k-points): 94 s on 4 vCPUs (AMD EPYC)."]}}